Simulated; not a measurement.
{"property": "capture of carriers at a defect's level", "host": "Hf₀.₅Zr₀.₅O₂ in hafnia's polar orthorhombic form, with Hf and Zr in alternate (001) planes", "formula": "HfZrO4", "space_group": "Pc", "defect": "Mg on a site of Hf next to Y on a site of Zr", "symbol": "Mg_Hf–Y_Zr", "level": "(-2/-3)", "method": "Every value is calculated by DFT, and not measured, in our plane-wave PAW DFT code. Each is under its method's name: the screened hybrid HSE06; DD-r²SCAN, which is r²SCAN with a share of 1/ε∞ = 0.205 of unscreened exact exchange; the middle-range hybrid HISS; or plain r²SCAN, whose gap is too narrow. The cell has 144 sites, on r²SCAN's lattice, with one mean-value k-point and smooth cutoffs centred on 510 eV (HSE06 and HISS) and 540 eV (DD-r²SCAN and r²SCAN). Each charge's start came from a search of many sites, shapes and spins in r²SCAN and HSE06, on an earlier build. HSE06 relaxed those starts. To find two states that a downhill path joins, one charge's structure is then given the other charge and relaxed. Each method relaxed both states at those spins, and followed each along the line through the minima, with closed shells kept unpolarised. Lower electronic states were searched for at both minima's structures, and not at the other points. The points take a looser SCF tolerance than the default, which moved a test's energy by under 0.2 meV. Where the carrier leaves its orbital on the defect, the difference of the two curves is extended as a straight line. Levels have Kumagai and Oba's correction (Phys. Rev. B 89, 195205), and count from that method's own band edges. The ions beyond the cell are added, as a second vibration that a point charge displaces, to the relaxation energies, Huang–Rhys factors, light, barriers and cross-sections. Cross-sections follow Alkauskas, Yan and Van de Walle (Phys. Rev. B 90, 075202), on each method's anharmonic curves. All take HSE06's electron–phonon coupling with the bands within 26 meV of the edge, uncorrected for the cell's charge, and a point charge's Sommerfeld factor at HSE06's harmonic mean mass. That analysis is by our own code. There is no spin–orbit coupling, dispersion term, vibrational entropy or narrowing of the gap by vibrations.", "lab_check": {"result": "This kind missed most of the marks that were set before it was compared with measurements. Only its levels passed. The figures are HSE06's, mostly for Si, Ge and GaN, and no gate oxide or silicon nitride was checked.", "levels": "Passed in HSE06 and DD-r²SCAN, and missed in the other two. 55 of 57 were found, and missed by 0.13 eV on average (10% of the gap), and by up to 0.67. DD-r²SCAN's missed by 0.13, HISS's by 0.18 and r²SCAN's by 0.28. Differences within a host missed by 0.14 eV, which is 90% of their mean size, though those over 0.2 eV had the right sign in 93% of pairs. The only three in oxides (Ga₂O₃ and ZnO) were all about 0.4 eV too shallow (34 to 71% of their depth). HSE06's gaps of GaN and AlN are 8% too narrow, and the other hybrids' 5 to 16% too wide. Oxides' gaps may be further off.", "relaxation_energies": "Missed. 20 were too large by 0.17 eV on average (53% of the measured mean), as an offset and not a factor, and the other hybrids' were larger still. In GaN about 0.07 eV of that comes from how the measured ones are defined. Changes within a host were good to 28%, and those over 0.1 eV had the right sign in 96% of pairs. Ten phonon energies were 37% too low, largely as they leave out the ions beyond the cell.", "light": "Missed. All 16 energies were too low, by 0.45 eV on average (17%; DD-r²SCAN's missed by 12% and HISS's by 11%) and by up to 1.3 in ZnO, though changes over 0.2 eV within a host all had the right sign. Ten widths in GaN were within 11% on average, but their order was unreliable.", "cross_sections": "Missed badly. 30 of 44 got a value. The 16 that release under three times their relaxation energy were off by a median factor of 10, and by up to 10⁵. The other 14 were off by a median factor of about 6,000, and by up to 10¹⁰ or more, nearly all too low, as were all 7 at attractive centres.", "barriers": "Missed. The cross-sections' own had a value for only 11, which missed by 0.02 eV on average, or as much as their size. Of the 16 classical barriers on the curves, 8 were under 0.1 eV, and the rest were 0.12 to 2.3 eV. So a high barrier or a small cross-section here doesn't show that the real capture is slow."}, "known_error": "A random sample, of 69 levels of 25 defects, was repeated in HSE06 in a cell about twice as large, at one k-point. In gaps over 2 eV the levels moved by 0.3% of the gap on average, the relaxation energies by 1.5% of their mean and the barriers by 5% of theirs. In narrower gaps those were 1.3%, 7% and 27%, the last mostly in a few cases. Cross-sections typically moved under twofold, but at worst by over 10⁵ (in Ge). By the later, fuller set of those repeats, about one in nine distances between the minima, and one in seven Huang–Rhys factors, moved by 10% or more. Searching 26 crossings in all coordinates changed their barriers by about 20% of their mean, and lowered 5 by over 0.1 eV. In a small cell, VASP's HSE06 repeated 172 sums of the two relaxation energies to 0.3% of their mean in the wider gaps, and to 0.5% in the narrower. In one more it ended in another electronic state, and was 55% higher. A barrier that rests on an extended curve is rough. Searching 61 defects again, with three times the random moves, found a lower state at 7 of their 183 stable charges (4%).", "definitions": "Q is the mass-weighted distance along the straight line from the higher charge's minimum (x = 0) to the lower's (x = 1). A charge's relaxation energy is its energy at the other's structure above its own minimum. Its phonon energy is from the cell's curvature along Q about that minimum, and its Huang–Rhys factor counts the phonons in its relaxation. A barrier on the curves is the least classical energy at which the two states meet, with the carrier at its band's edge. Tunnelling or a crossing off the line can make a real activation energy far lower, and a repulsive centre's field adds to it. Marcus's is (released − λ)²/4λ, for the mean relaxation energy λ, where the two are within twofold. A capture is inverted if it releases more than the final charge's relaxation energy. Light's energies are vertical ones, between the level and that band's edge. They're given where they lie in the gap and both charges keep the carrier on the defect, and don't show that it glows. A width is at half height, for a Gaussian. It takes one vibration along the line for all those in the cell, and so is narrower than they would give wherever soft and stiff ones both take part. A cross-section is for direct capture by many phonons alone, into one final structure, and is the coefficient over √(3kT/m), with the density-of-states mass. It leaves out capture through excited or hydrogen-like states, other vibrations, Auger capture and light, so a real one can be far larger. The carrier is taken to be in its band, though many oxides trap holes by themselves. A host's atom between the sites, with an empty site beside it, has sometimes just swung aside by about 1 Å, with its bonds whole. A small v is a vacancy.", "notes_with_values_in_HSE06_unless_they_name_another_method": ["In this host HSE06 traps a hole with no defect, about 0.35 eV from its band's edge. So a defect binds one only by as much as its level is deeper than that.", "Some of these results are doubtful; see the notes after them."], "band_gap_eV": {"HSE06": 5.62, "DD-r²SCAN": 6.33, "HISS": 6.49, "r²SCAN": 4.47}, "level_above_valence_band_eV": {"HSE06": 1.41, "DD-r²SCAN": 1.84, "HISS": 2.01, "r²SCAN": 0.71}, "distance_between_the_minima_u½Å": {"HSE06": 2.78, "DD-r²SCAN": 2.82, "HISS": 2.87, "r²SCAN": 2.49}, "longest_move_of_an_atom_Å": {"HSE06": 0.16, "DD-r²SCAN": 0.17, "HISS": 0.18, "r²SCAN": 0.17}, "part_of_each_relaxation_energy_from_ions_beyond_the_cell_eV": 0.29, "states": [{"charge": -2, "net_spin_μB": 1, "structure_in_HSE06": "One Y lies on a 7-fold site of Zr, with 8 O at 2.14 to 3.04 Å. One Mg lies on a 7-fold site of Hf, with 7 O at 2.06 to 2.55 Å. Those two atoms are 3.85 Å apart.", "relaxation_is_a_rough_one_from_an_extended_curve_in": "r²SCAN", "relaxation_energy_eV": {"HSE06": 1.19, "DD-r²SCAN": 1.32, "HISS": 1.49, "r²SCAN": 0.94}, "phonon_energy_meV": {"HSE06": 33, "DD-r²SCAN": 33, "HISS": 34, "r²SCAN": 31}, "Huang_Rhys_factor": {"HSE06": 31.0, "DD-r²SCAN": 34.0, "HISS": 39.0, "r²SCAN": 25.0}}, {"charge": -3, "net_spin_μB": 0, "structure_in_HSE06": "One Y lies on a 7-fold site of Zr, with 8 O at 2.15 to 3.00 Å. One Mg lies on a 7-fold site of Hf, with 7 O at 2.00 to 2.58 Å. Those two atoms are 3.63 Å apart.", "relaxation_energy_eV": {"HSE06": 1.43, "DD-r²SCAN": 1.48, "HISS": 1.55, "r²SCAN": 1.22}, "phonon_energy_meV": {"HSE06": 37, "DD-r²SCAN": 38, "HISS": 38, "r²SCAN": 37}, "Huang_Rhys_factor": {"HSE06": 34.0, "DD-r²SCAN": 35.0, "HISS": 37.0, "r²SCAN": 29.0}}], "electron_capture": {"reaction": "Mg_Hf–Y_Zr(-2) + e⁻ → Mg_Hf–Y_Zr(-3)", "centre": "repulsive", "energy_released_eV": {"HSE06": 4.21, "DD-r²SCAN": 4.49, "HISS": 4.48, "r²SCAN": 3.76}, "Marcus's_barrier_eV": {"HSE06": 1.61, "DD-r²SCAN": 1.71, "HISS": 1.45, "r²SCAN": 1.65}, "emitted_light_eV": {"HSE06": 2.78, "DD-r²SCAN": 3.01, "HISS": 2.93, "r²SCAN": 2.53}, "its_width_at_0_K_eV": {"HSE06": 0.59, "DD-r²SCAN": 0.59, "HISS": 0.6, "r²SCAN": 0.57}, "absorbed_light_that_frees_the_carrier_eV": {"HSE06": 5.39, "DD-r²SCAN": 5.81, "HISS": 5.97}, "direct_multiphonon_cross_section_at_300_K_cm²": {"HSE06": "under 1e-24", "DD-r²SCAN": "under 1e-24", "HISS": "under 1e-24", "r²SCAN": "under 1e-24"}, "in_HSE06": {"coupling_eV_per_u½Å": 0.0033, "coupling_taken_at": "Mg_Hf–Y_Zr(-3)", "Sommerfeld_factor_at_300_K": 0.0004}}, "hole_capture": {"reaction": "Mg_Hf–Y_Zr(-3) + h⁺ → Mg_Hf–Y_Zr(-2)", "centre": "attractive", "energy_released_eV": {"HSE06": 1.41, "DD-r²SCAN": 1.84, "HISS": 2.01, "r²SCAN": 0.71}, "barrier_rests_on_an_extended_curve_in": "HSE06, DD-r²SCAN, HISS and r²SCAN", "barrier_on_the_curves_eV": {"HSE06": 0.02, "DD-r²SCAN": 0.08, "HISS": 0.06, "r²SCAN": 0.02}, "Marcus's_barrier_eV": {"HSE06": 0.0, "DD-r²SCAN": 0.04, "HISS": 0.04, "r²SCAN": 0.03}, "emitted_light_eV": {"HSE06": 0.22, "DD-r²SCAN": 0.52, "HISS": 0.53}, "absorbed_light_that_frees_the_carrier_eV": {"HSE06": 2.84, "DD-r²SCAN": 3.32, "HISS": 3.56, "r²SCAN": 1.94}, "doubts_on_the_cross_section": "A value over 1.7e-14 cm² passes what s-wave scattering allows at 300 K, so it only shows that the capture is very fast.", "direct_multiphonon_cross_section_at_300_K_cm²": {"HSE06": 6.7e-13, "DD-r²SCAN": 1.5e-13, "HISS": 2.2e-13, "r²SCAN": 4.4e-13}, "its_range_among_the_hybrids_in_decades": 0.6, "in_HSE06": {"coupling_eV_per_u½Å": 0.037, "coupling_taken_at": "Mg_Hf–Y_Zr(-2)", "Sommerfeld_factor_at_300_K": 27.0, "coefficient_at_300_K_cm³_per_s": 5e-06, "cross_section_cm²": {"150 K": 1.3e-12, "450 K": 4.6e-13}, "its_activation_energy_near_300_K_eV": -0.02}}, "agreement_between_methods": {"the_level_lies": {"in the gap's lower half": "HSE06, DD-r²SCAN, HISS and r²SCAN"}, "the_lower_barrier_on_the_curves_is": {"the hole's": "HSE06, DD-r²SCAN, HISS and r²SCAN"}, "the_electron's_capture_is": {"inverted": "HSE06, DD-r²SCAN, HISS and r²SCAN"}, "the_hole's_capture_is": {"inverted": "HSE06, DD-r²SCAN and HISS", "not inverted": "r²SCAN"}, "range_of_λ_among_the_hybrids_as_percent_of_its_mean": 15}, "atoms_in_HSE06": {"orbital_that_takes_the_carrier": "By Löwdin's projections at x = 0.5 and one k-point, which can make like atoms differ, it has 68% on O1 (mostly p) and 11% on O13 (mostly p), and 4% on the half of the atoms that is furthest from the defect.", "bonds_and_near_distances_that_change_most_Å_from_-2_to_-3": ["O1–Hf1 2.190 → 1.981", "O1–Y1 2.370 → 2.208", "O7–Mg1 2.205 → 2.324", "Hf1–O14 2.063 → 2.181", "O3–Mg1 2.120 → 2.228", "O13–Hf2 2.219 → 2.114"], "columns": "atom | place at x = 0, in Å from the defect's middle | move to x = 1, in Å | moments at x = 0 and 1, in μB | Bader charges likewise", "nearest_atoms": ["Y1 | -0.19 1.36 -1.35 | -0.01 -0.05 0.10 | 0.01 0.00 | 2.27 2.26", "Mg1 | 0.19 -1.36 1.35 | -0.06 0.14 -0.01 | 0.01 0.00 | 1.77 1.77", "O2 | -1.32 -2.30 2.46 | -0.02 0.02 -0.01 | 0.00 0.00 | -1.41 -1.41", "O3 | 1.37 -2.69 2.51 | -0.01 0.02 -0.01 | 0.00 0.00 | -1.41 -1.40", "O4 | 0.63 -0.29 3.13 | 0.00 0.00 0.03 | 0.01 0.00 | -1.39 -1.39", "O5 | 0.69 -0.39 -2.19 | 0.01 0.00 -0.01 | 0.00 0.00 | -1.38 -1.39", "O6 | 1.75 -0.20 0.39 | 0.06 -0.01 -0.01 | 0.04 0.00 | -1.40 -1.41", "O8 | 1.17 2.47 -0.01 | 0.03 0.02 0.00 | 0.01 0.00 | -1.40 -1.40", "O9 | -2.06 0.34 -2.13 | -0.01 0.00 0.00 | 0.01 0.00 | -1.37 -1.38", "O10 | -1.35 2.83 -2.65 | 0.00 -0.02 0.01 | 0.00 0.00 | -1.41 -1.41", "O11 | -1.53 2.74 -0.01 | 0.00 0.08 0.00 | 0.00 0.00 | -1.40 -1.40", "O12 | 1.41 2.47 -2.65 | 0.01 0.00 0.01 | 0.00 0.00 | -1.40 -1.39", "Hf1 | -2.59 1.45 1.26 | 0.10 -0.09 -0.04 | 0.00 0.00 | 2.76 2.74", "O13 | -3.36 -0.27 0.48 | -0.13 -0.01 -0.01 | 0.10 0.00 | -1.34 -1.39", "Hf2 | -5.18 -1.31 1.21 | -0.01 0.01 -0.01 | 0.01 0.00 | 2.77 2.77", "O14 | -3.94 2.42 2.48 | 0.00 -0.02 -0.02 | 0.00 0.00 | -1.39 -1.40"]}, "curves_in_HSE06": {"columns": "x | Q in u½Å | the cell's energy in eV above its own minimum, of Mg_Hf–Y_Zr(-2) | of Mg_Hf–Y_Zr(-3). Brackets mark a point that the curve leaves out, as one charge's electrons are changing their state there or before it, and a dash one that wasn't obtained.", "points": ["-1.64 | -4.56 | 2.601 | 6.895", "-1.20 | -3.34 | 1.398 | 4.950", "-0.78 | -2.17 | 0.597 | 3.361", "-0.38 | -1.05 | 0.140 | 2.082", "0.00 | 0.00 | 0.000 | 1.139", "0.25 | 0.69 | 0.062 | 0.658", "0.50 | 1.39 | 0.245 | 0.301", "0.75 | 2.08 | 0.539 | 0.077", "1.00 | 2.78 | 0.900 | 0.000", "1.34 | 3.72 | (1.245) | 0.152", "1.67 | 4.63 | – | 0.615", "1.99 | 5.54 | – | 1.416", "2.32 | 6.46 | – | 2.616"]}, "host_crystal": {"primitive_cell_Å": ["0.0000 5.0511 0.0000", "-0.0077 0.0000 5.0781", "5.2654 0.0000 -0.0080"], "supercell_matrix": [[-2, 1, -1], [1, -2, -1], [-1, -2, 1]], "nearest_image_Å": 12.5, "means_over_directions_in_r²SCAN": {"optical_permittivity": 4.88, "static_permittivity": 23.6, "mean_longitudinal_optical_phonon_meV": 83}, "masses_of_one_band_and_valley_in_HSE06": {"electron": {"density_of_states": 1.8, "harmonic_mean": 1.8}, "hole": {"density_of_states": 2.5, "harmonic_mean": 1.7}}}, "notes_on_the_results": {"notes_with_values_in_HSE06_unless_they_name_another_method": ["Mg_Hf–Y_Zr(-2) is never the lowest charge (a negative U), by at least 0.16 eV: -1 and -3 are equal at 1.50 eV from the valence band's edge.", "This Mg_Hf–Y_Zr(-3) lies 0.07 eV above the lowest that was found at that charge, and so is metastable. The level between the two charges' lowest states is at 1.34 eV from the valence band's edge.", "In the search for starts this pair at -3 lay above its separated parts at every Fermi level, so there it isn't bound, and would last only while they can't move."]}, "run_times": ["HSE06 relaxation and search for lower electronic states in our DFT code, 4 runs (144 atoms): 27 to 60 s each on one H100.", "HSE06 in our DFT code: both charges' relaxations, the points of both curves, and the searches for lower electronic states (144 atoms): 258 s on one H100.", "HSE06 relaxation of the perfect supercell, and band edges in the primitive cell, in our DFT code (144 atoms): 24 s on one H200.", "HSE06 electron–phonon couplings with the band edges in our DFT code (144 atoms): 152 s on one H100.", "DD-r²SCAN in our DFT code: both charges' relaxations, the points of both curves, and the searches for lower electronic states (144 atoms): 284 s on one H100.", "DD-r²SCAN relaxation of the perfect supercell, and band edges in the primitive cell, in our DFT code (144 atoms): 24 s on one H200.", "HISS in our DFT code: both charges' relaxations, the points of both curves, and the searches for lower electronic states (144 atoms): 310 s on one H100.", "HISS relaxation of the perfect supercell, and band edges in the primitive cell, in our DFT code (144 atoms): 34 s on one H200.", "r²SCAN in our DFT code: both charges' relaxations, the points of both curves, and the searches for lower electronic states (144 atoms): 1,345 s on 32 vCPUs (Intel Xeon 6975P-C).", "r²SCAN relaxation of the perfect supercell, and band edges in the primitive cell, in our DFT code (144 atoms): 17 s on 32 vCPUs (AMD EPYC)."]}